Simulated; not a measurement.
{"formula": "CsPu2F8", "space_group": "C2/m", "property": "electric field gradients and quadrupole couplings", "method": {"name": "r²SCAN+U (U = 1 eV on Pu)", "program": "dft", "known_error": "In our tests on 74 crystals, none a known magnet or with a U, 83 quadrupole couplings lay typically 10% from the measured ones, but small ones can be far off, and in four salts with nearly degenerate d orbitals Fe's Mössbauer splittings were mostly 1.6 to 3 times too large."}, "notes": ["The gradients are for atoms at rest. Vzz is the tensor's principal value of largest size. A coupling is the size of eQVzz/h, for the isotope's tabulated quadrupole moment Q (Stone, IAEA, INDC(NDS)-0833, 2021). A site's number counts its element's sites in the structure's order.", "Spin–orbit coupling is left out, which can move the gradients at and beside Pu. In our tests it moved some heavy elements' by next to nothing, and Bi's in Bi₂Se₃ by over half.", "The gradients are those of the magnetic state, whose order, uneven filling of the orbitals or slight distortion can give a site a gradient or an asymmetry that the structure's symmetry forbids. Where it makes a site's atoms differ, the largest is given. An NQR line leaves out the hyperfine field of that order, which would split it.", "The remaining notes are on the crystal's structure and ground state.", "r²SCAN+U can choose the wrong magnetic order, or give one to a crystal that really has none."], "caution": "Some of these results are doubtful; see the notes after them.", "structure": {"cell": {"a": 7.163, "b": 11.283, "c": 4.505, "beta": 96.24}, "sites": [["Cs", "2a", 0, 0, 0], ["Pu", "4h", 0, 0.3265, 0.5], ["F", "4g", 0, 0.2756, 0], ["F", "4i", 0.4052, 0, 0.2527], ["F", "8j", 0.1887, 0.1515, 0.5625]], "relaxed_in": "r²SCAN+U (U = 1 eV on Pu)", "starting_structure": "a calculated one from the Alexandria database"}, "values": {"sites": {"Cs": {"Vzz_1e21_V_per_m2": -1.12, "asymmetry": 0.05, "Vzz_axis": "at 74° to its shortest bond (to F)", "isotope": "133Cs", "quadrupole_coupling_size_MHz": 0.093, "highest_NQR_line_MHz": 0.02}, "Pu": {"Vzz_1e21_V_per_m2": null}, "F1": {"Vzz_1e21_V_per_m2": 4.96, "asymmetry": 0.18}, "F2": {"Vzz_1e21_V_per_m2": 3.73, "asymmetry": 0.37}, "F3": {"Vzz_1e21_V_per_m2": 4.14, "asymmetry": 0.32}}}, "ground_state": {"method": "r²SCAN+U", "program": "dft", "energy_above_hull_meV_per_atom": 0, "magnetic_order": "ferromagnetic", "kind_of_order_is_decided_in_this_method": false}, "notes_on_the_results": {"notes": ["In 10²¹ V/m², Vzz comes out as +29.9 (asymmetry 0.26) at Pu. That isn't given as a value, since the f shell may be partly filled, and this calculation can't be relied on for which of its orbitals are filled.", "At F1, F2 and F3, a coarser mesh of k-points may change the gradient by up to a quarter, or by 0.04 × 10²¹ V/m² where it is small.", "The remaining notes are on the crystal's structure and ground state.", "The ground state's moments on plutonium are the spins alone, without the orbital moments that spin–orbit coupling brings. The real moments on plutonium, and their order, may be quite different, or they may vanish.", "The magnetic order is undecided, since the lowest states are too close to rank with confidence.", "The electrons with a U may settle in several states, and this is the lowest that a search found in this cell.", "The ground state's Fermi level lies about 0.1 eV above a gap of about 1.4 eV, with 1 electron between them for every 11 atoms, and less than 0.1 eV below a gap of about 0.6 eV, with 1 hole between them for every 11 atoms.", "The crystal comes out as a metal with its U, which suits insulators: a U favours moments, and an order of charges or orbitals that would open a gap can be missed."]}, "run_times": {"this_property": ["r²SCAN+U single point with electric field gradients, 2 runs (11 atoms, spin-polarised): 84 s (540 k-points) and 3.4 min (1,134 k-points) on 16 vCPUs (Intel Xeon)."]}}